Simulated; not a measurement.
{"property": "the formation energy of a kink in a step, from a kinked vicinal face", "crystal": "fcc Ni", "terrace": "(100)", "step": "the step along [011]", "kinked_faces": "(11 -2 1)", "series": ["Kinks in the step along [011] on Ni(100), by the kinks' spacing", "Kinks every 3 periods in the step along [011] between the (100) terraces of fcc crystals, by the crystal"], "method": "Plane-wave PAW DFT in VASP 6.6.1, in r²SCAN+rVV10, PBEsol, RPBE and LDA, with the dataset Ni (made for PBE), a cutoff of 400 eV and 0.3 eV of first-order Methfessel–Paxton smearing, from which the energies are extrapolated to none. In rVV10, b is 11.95. PBEsol relaxed the atoms, keeping their symmetry, until no force passed 0.009 eV/Å, with rough real-space projectors and at least 12 k-points in the whole zone. Each method's energy is a single point on that structure, stretched to the method's own bulk lattice, on at least 58 k-points in PBEsol and as dense a mesh in the others. Each slab's energy includes a small correction for the truncation of its Ewald sum. The runs began ferromagnetic, with collinear spins. There is no spin–orbit, zero-point or thermal term. No reconstruction was tried, though some real faces and edges have one.", "definitions": "At a kink a step moves sideways by one row of atoms. Its energy is that of a vicinal face with regularly kinked steps, less that of its terraces, from flat slabs, and less that of the same length of straight step, from a vicinal face with nearly the same terraces' width and thickness. It includes the kinks' interaction at this spacing. The distance between thermal kinks is an estimate for independent single kinks with no vibrational entropy: a × (1 + exp(ε/kT)/2), where a is the spacing of the edge's atoms and ε is the kink's energy. Each slab was cut from the bulk crystal with a centre of inversion, so that its two faces are alike, and no atom is held. Lengths are in Å, and atoms are listed from the outermost in. Neighbours are those within 2.94 Å as cut. An atom's move and the mean change in its distances to them are from the slab as cut. Its d centre is the mean energy of its filled d states, relative to the Fermi level. Its moment is that within its PAW sphere.", "kink_energy_meV": {"r²SCAN+rVV10": 192, "PBEsol": 191, "RPBE": 152, "LDA": 204}, "changes_in_PBEsol's_kink_energy_in_numerical_checks": {"slabs about 9.5 Å thick in place of 12.5": "-3 meV (1%)", "a k-mesh about 1.25 times as coarse each way": "-5 meV (2%)"}, "mean_distance_between_thermal_kinks_nm": {"25 °C": {"r²SCAN+rVV10": 220.0, "PBEsol": 210.0, "RPBE": 46.0, "LDA": 350.0}, "200 °C": {"r²SCAN+rVV10": 14.0, "PBEsol": 14.0, "RPBE": 5.4, "LDA": 19.0}, "400 °C": {"r²SCAN+rVV10": 3.6, "PBEsol": 3.6, "RPBE": 1.9, "LDA": 4.4}}, "straight_step's_energy_at_this_thickness_meV_per_period": {"r²SCAN+rVV10": 181, "PBEsol": 208, "RPBE": 158, "LDA": 218}, "in_PBEsol": {"kinked_slabs": [{"kinks'_spacing_ang": 7.3, "terraces'_mean_width_ang": 9.0, "missing_neighbours_per_kink_beyond_the_straight_step's": 1.0, "fall_in_the_kink's_energy_by_relaxation_meV": 19, "face": "(11 -2 1)", "atoms": {"Ni": 79}, "thickness_in_the_terrace's_layers": 7.2, "cell_ang": [[7.741, 0.0, 0.0], [1.548, 8.69, 0.0], [0.0, 0.0, 24.0]], "upper_face's_atoms_that_lack_neighbours": ["Ni at 5.44 3.47 17.88; 6 neighbours; moved by +0.03 -0.05 -0.14; bonds -2.8%; d centre -1.62 eV; 0.77 μB", "Ni at 7.74 2.74 17.73; 7 neighbours; moved by -0.01 -0.02 -0.13; bonds -2.2%; d centre -1.69 eV; 0.75 μB", "Ni at 2.31 1.98 17.61; 7 neighbours; moved by -0.01 -0.02 -0.10; bonds -1.8%; d centre -1.66 eV; 0.75 μB", "Ni at 4.64 1.24 17.46; 8 neighbours; moved by -0.01 +0.00 -0.09; bonds -1.3%; d centre -1.73 eV; 0.72 μB", "Ni at 6.97 0.49 17.32; 8 neighbours; moved by +0.00 +0.01 -0.08; bonds -1.1%; d centre -1.71 eV; 0.73 μB", "Ni at 3.09 8.43 17.17; 8 neighbours; moved by +0.00 +0.01 -0.07; bonds -1.2%; d centre -1.72 eV; 0.74 μB", "Ni at 5.42 7.67 17.03; 8 neighbours; moved by +0.00 +0.01 -0.05; bonds -1.0%; d centre -1.71 eV; 0.73 μB", "Ni at 7.75 6.92 16.89; 8 neighbours; moved by +0.01 +0.02 -0.05; bonds -1.1%; d centre -1.73 eV; 0.74 μB", "Ni at 2.33 6.17 16.74; 8 neighbours; moved by +0.01 +0.03 -0.04; bonds -1.1%; d centre -1.72 eV; 0.73 μB", "Ni at 4.65 5.39 16.65; 9 neighbours; moved by +0.00 +0.01 +0.02; bonds -0.3%; d centre -1.79 eV; 0.70 μB", "Ni at 6.98 4.66 16.52; 10 neighbours; moved by +0.02 +0.04 +0.05; bonds -0.3%; d centre -1.89 eV; 0.67 μB", "Ni at 1.56 3.90 16.37; 10 neighbours; moved by +0.01 +0.04 +0.05; bonds -0.3%; d centre -1.91 eV; 0.68 μB", "Ni at 3.84 3.13 16.20; 11 neighbours; moved by -0.03 +0.02 +0.03; bonds -0.6%; d centre -2.06 eV; 0.65 μB"]}], "straight_slab": {"terraces'_width_ang": 8.6, "face": "(7 -1 1)", "atoms": {"Ni": 25}, "thickness_in_the_terrace's_layers": 7.1, "cell_ang": [[2.448, 0.0, 0.0], [1.224, 8.741, 0.0], [0.0, 0.0, 23.6]], "upper_face's_atoms_that_lack_neighbours": ["Ni at 1.22 2.54 17.50; 7 neighbours; moved by +0.00 -0.03 -0.12; bonds -1.9%; d centre -1.67 eV; 0.74 μB", "Ni at 1.22 0.17 17.06; 8 neighbours; moved by +0.00 +0.00 -0.07; bonds -1.2%; d centre -1.72 eV; 0.73 μB", "Ni at 2.45 6.53 16.61; 8 neighbours; moved by +0.00 +0.02 -0.04; bonds -1.1%; d centre -1.73 eV; 0.73 μB", "Ni at 2.45 4.14 16.23; 10 neighbours; moved by +0.00 +0.03 +0.06; bonds -0.1%; d centre -1.89 eV; 0.67 μB"]}}, "bulk_lattices_ang": {"r²SCAN+rVV10": {"a": 3.47}, "PBEsol": {"a": 3.462}, "RPBE": {"a": 3.554}, "LDA": {"a": 3.426}}, "bulk_moments_muB": {"r²SCAN+rVV10": 0.73, "PBEsol": 0.63, "RPBE": 0.66, "LDA": 0.6}, "run_times": ["r²SCAN+rVV10 fit of a bulk lattice, in VASP (1 atoms): 470 s on 16 vCPUs (AMD EPYC).", "PBEsol fit of a bulk lattice, in VASP (1 atoms): 123 s on 16 vCPUs (AMD EPYC).", "RPBE fit of a bulk lattice, in VASP (1 atoms): 62 s on 16 vCPUs (Intel Xeon).", "LDA fit of a bulk lattice, in VASP (1 atoms): 122 s on 16 vCPUs (AMD EPYC).", "PBEsol relaxation of a slab, in VASP, 13 runs (5 to 25 atoms): 201 to 2,335 s each on 16 vCPUs (AMD EPYC, Intel Xeon).", "r²SCAN+rVV10 single point of a slab, in VASP, 12 runs (5 to 25 atoms): 749 to 10,567 s each on 16 vCPUs (AMD EPYC, Intel Xeon).", "PBEsol relaxation of a slab, in VASP, 2 runs (60 to 79 atoms): 4,902 to 5,444 s each on 32 vCPUs (AMD EPYC).", "r²SCAN+rVV10 single point of a slab, in VASP (79 atoms): 33,248 s on 32 vCPUs (AMD EPYC).", "PBEsol single point of a slab, in VASP, 14 runs (5 to 25 atoms): 208 to 2,761 s each on 16 vCPUs (AMD EPYC, Intel Xeon).", "PBEsol single point of a slab, in VASP, 3 runs (60 to 79 atoms): 8,589 to 12,984 s each on 32 vCPUs (AMD EPYC).", "RPBE single point of a slab, in VASP, 12 runs (5 to 25 atoms): 253 to 4,402 s each on 16 vCPUs (AMD EPYC).", "RPBE single point of a slab, in VASP (79 atoms): 15,174 s on 32 vCPUs (AMD EPYC).", "LDA single point of a slab, in VASP, 12 runs (5 to 25 atoms): 272 to 4,782 s each on 16 vCPUs (AMD EPYC, Intel Xeon).", "LDA single point of a slab, in VASP (79 atoms): 18,412 s on 32 vCPUs (AMD EPYC)."]}